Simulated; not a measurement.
{"formula": "Ba2(ClO2)4·7H2O", "space_group": "C2/c", "property": "electric field gradients and quadrupole couplings", "method": {"name": "r²SCAN+rVV10", "program": "dft", "known_error": "In our tests on 74 crystals, 83 quadrupole couplings of various elements lay typically 10% from the measured ones, and within 25% four times in five, though small ones can be far off."}, "notes": ["The gradients are for atoms at rest. Vzz is the tensor's principal value of largest size. A coupling is the size of eQVzz/h, for the isotope's tabulated quadrupole moment Q (Stone, IAEA, INDC(NDS)-0833, 2021). A site's number counts its element's sites in the structure's order.", "Our tests had no ²H. Where water or a CH₃, NH₃ or NH₄ group turns, a measured coupling is an average, and can be far smaller.", "The remaining notes are on the crystal's structure and ground state.", "The gap in r²SCAN+rVV10 is typically 20 to 30% too narrow, by our tests."], "caution": "Some of these results are doubtful; see the notes after them.", "structure": {"cell": {"a": 18.046, "b": 13.488, "c": 6.623, "beta": 108.7}, "sites": [["Ba", "8f", 0.2424, 0.1262, 0.242], ["H", "8f", 0.0199, 0.3481, 0.6618], ["H", "8f", 0.0286, 0.0721, 0.8713], ["H", "8f", 0.0351, 0.3006, 0.3582], ["H", "8f", 0.0529, 0.1728, 0.1561], ["H", "8f", 0.0591, 0.0591, 0.1841], ["H", "8f", 0.1107, 0.2939, 0.9429], ["H", "8f", 0.1707, 0.3532, 0.1277], ["Cl", "8f", 0.0935, 0.4689, 0.3529], ["Cl", "8f", 0.1373, 0.1294, 0.6499], ["O", "4e", 0, 0.2565, 0.25], ["O", "4e", 0, 0.6954, 0.25], ["O", "4e", 0, 0.9704, 0.25], ["O", "8f", 0.079, 0.1146, 0.1192], ["O", "8f", 0.0856, 0.3914, 0.5241], ["O", "8f", 0.1663, 0.301, 0.0205], ["O", "8f", 0.1757, 0.4516, 0.3244], ["O", "8f", 0.1892, 0.0587, 0.8285], ["O", "8f", 0.1903, 0.1987, 0.5638]], "relaxed_in": "r²SCAN+rVV10", "starting_structure": "a measured one from the Crystallography Open Database"}, "values": {"sites": {"Ba": {"Vzz_1e21_V_per_m2": -4.2, "asymmetry": 0.59, "isotope": "137Ba", "quadrupole_coupling_size_MHz": 24.0, "highest_NQR_line_MHz": 12.7}, "H1": {"Vzz_1e21_V_per_m2": 3.76, "asymmetry": 0.11, "isotope": "2H", "quadrupole_coupling_size_MHz": 0.26, "highest_NQR_line_MHz": 0.202}, "H2": {"Vzz_1e21_V_per_m2": 3.1, "asymmetry": 0.11, "isotope": "2H", "quadrupole_coupling_size_MHz": 0.214, "highest_NQR_line_MHz": 0.166}, "H3": {"Vzz_1e21_V_per_m2": 3.1, "asymmetry": 0.12, "isotope": "2H", "quadrupole_coupling_size_MHz": 0.214, "highest_NQR_line_MHz": 0.167}, "H4": {"Vzz_1e21_V_per_m2": 3.23, "asymmetry": 0.11, "isotope": "2H", "quadrupole_coupling_size_MHz": 0.223, "highest_NQR_line_MHz": 0.174}, "H5": {"Vzz_1e21_V_per_m2": 3.19, "asymmetry": 0.12, "isotope": "2H", "quadrupole_coupling_size_MHz": 0.22, "highest_NQR_line_MHz": 0.172}, "H6": {"Vzz_1e21_V_per_m2": 3.74, "asymmetry": 0.11, "isotope": "2H", "quadrupole_coupling_size_MHz": 0.259, "highest_NQR_line_MHz": 0.201}, "H7": {"Vzz_1e21_V_per_m2": 3.33, "asymmetry": 0.13, "isotope": "2H", "quadrupole_coupling_size_MHz": 0.23, "highest_NQR_line_MHz": 0.18}, "Cl1": {"Vzz_1e21_V_per_m2": -51.3, "asymmetry": 0.47, "Vzz_axis": "at 90° to its shortest bond (to O)", "isotope": "35Cl", "quadrupole_coupling_size_MHz": 101, "highest_NQR_line_MHz": 52.6}, "Cl2": {"Vzz_1e21_V_per_m2": -51.5, "asymmetry": 0.48, "Vzz_axis": "at 90° to its shortest bond (to O)", "isotope": "35Cl", "quadrupole_coupling_size_MHz": 102, "highest_NQR_line_MHz": 52.9}, "O1": {"Vzz_1e21_V_per_m2": -11.6, "asymmetry": 0.9, "isotope": "17O", "quadrupole_coupling_size_MHz": 7.19, "highest_NQR_line_MHz": 1.93}, "O2": {"Vzz_1e21_V_per_m2": -12.9, "asymmetry": 0.93, "isotope": "17O", "quadrupole_coupling_size_MHz": 7.97, "highest_NQR_line_MHz": 2.13}, "O3": {"Vzz_1e21_V_per_m2": -11.4, "asymmetry": 0.88, "isotope": "17O", "quadrupole_coupling_size_MHz": 7.04, "highest_NQR_line_MHz": 1.9}, "O4": {"Vzz_1e21_V_per_m2": -11.7, "asymmetry": 0.88, "isotope": "17O", "quadrupole_coupling_size_MHz": 7.26, "highest_NQR_line_MHz": 1.96}, "O5": {"Vzz_1e21_V_per_m2": 23.8, "asymmetry": 0.3, "isotope": "17O", "quadrupole_coupling_size_MHz": 14.8, "highest_NQR_line_MHz": 4.35}, "O6": {"Vzz_1e21_V_per_m2": -13.5, "asymmetry": 0.84, "isotope": "17O", "quadrupole_coupling_size_MHz": 8.35, "highest_NQR_line_MHz": 2.27}, "O7": {"Vzz_1e21_V_per_m2": 24.7, "asymmetry": 0.32, "isotope": "17O", "quadrupole_coupling_size_MHz": 15.3, "highest_NQR_line_MHz": 4.5}, "O8": {"Vzz_1e21_V_per_m2": 24.2, "asymmetry": 0.35, "isotope": "17O", "quadrupole_coupling_size_MHz": 15.0, "highest_NQR_line_MHz": 4.39}, "O9": {"Vzz_1e21_V_per_m2": 23.9, "asymmetry": 0.37, "isotope": "17O", "quadrupole_coupling_size_MHz": 14.8, "highest_NQR_line_MHz": 4.34}}}, "ground_state": {"method": "r²SCAN+rVV10", "program": "dft", "energy_above_hull_meV_per_atom": 135, "magnetic_order": "none"}, "notes_on_the_results": {"notes": ["By Löwdin's projections, Cl1's p orbital along the axis of Vzz holds 1.98 electrons, and the two across it 1.10 each on average; Cl2's p orbital along the axis of Vzz holds 1.97 electrons, and the two across it 1.10 each on average. These counts move charge from anions to cations, so they compare only between sites with like neighbours, and to about 0.03 electron. In our tests such counts followed large changes of a gradient, but not always those of about 10%.", "Where the asymmetry is near 1, Vzz's sign and axis say little."]}, "run_times": {"this_property": ["r²SCAN+rVV10 single point with electric field gradients (70 atoms, 60 k-points): 23 s on 16 vCPUs (AMD EPYC).", "r²SCAN+rVV10 single point (70 atoms, 60 k-points): 88 s on 16 vCPUs (Intel Xeon).", "Together these used 30 vCPU-minutes."]}}